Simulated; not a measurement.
{"formula": "Sr2ZnMoO6", "space_group": "I4/m", "property": "point defect", "of": {"defect": "Al on Zn's site"}, "method": {"name": "HSE06 supercell at one k-point, with the atoms held where r²SCAN left them after a search in PBEsol, and corrected for its size", "program": "VASP 6.6.1, with our DFT code for the band gap and the permittivities, and pydefect 0.10.1 for the correction"}, "notes": ["Charges from +1 to −1 were calculated, in a supercell of 60 atoms whose images lie 9.7 Å apart. There, at one mean-value k-point, away from Γ, VASP relaxed ten defect structures with PBEsol, and then, with r²SCAN, the best at each charge that the defect held. A relaxation stops, often at its first step in the second functional, once it is predicted to gain under 4 meV more in the first or 8 meV in the second, and that gain is counted. One that runs out of steps may have up to 50 meV left. The size correction (after Kumagai and Oba) uses a static permittivity of 30 to 37 by axis.", "Only the nearest neighbours are listed, so longer bonds may be left out.", "In such a compound of Mo, HSE06's gap may be too wide as well as too narrow, and the levels' depths err with it.", "The remaining notes are on the crystal's structure and ground state.", "The gap in r²SCAN is typically 20 to 30% too narrow, by our tests."], "caution": "Some of these results are doubtful; see the notes after them.", "structure": {"cell": {"a": 5.562, "c": 8.019}, "sites": [["Sr", "4d", 0, 0.5, 0.25], ["Zn", "2a", 0, 0, 0], ["Mo", "2b", 0, 0, 0.5], ["O", "4e", 0, 0, 0.2607], ["O", "8h", 0.2189, 0.302, 0]], "relaxed_in": "r²SCAN", "starting_structure": "a measured one from the Crystallography Open Database"}, "values": {"host_band_gap_eV": 3.64, "stable_charges": [1, 0], "further_charges_may_be_stable": true, "transition_levels": [{"charges": "+1/0", "above_valence_band_eV": 3.3, "below_conduction_band_eV": 0.34}]}, "ground_state": {"method": "r²SCAN", "program": "our DFT code", "energy_above_hull_meV_per_atom": 3, "magnetic_order": "none"}, "notes_on_the_results": {"notes": ["VASP then ran HSE06 on two of the defect's structures and on the perfect cell, with the atoms held. Those are the states that were stable in r²SCAN or might become so, and the hybrid hasn't tested any other charge. The valence-band top is the perfect cell's highest level, moved by r²SCAN's step from its k-point to the true top, and the gap of 3.6 eV is HSE06's by our DFT code.", "As the Fermi level rises through the gap, the defect's charge goes from +1 to 0. (+1/0) lies 3.30 eV above the valence-band top and 0.34 eV below the conduction-band bottom. No negative state was found to be stable in the gap (but no starting structure put a second electron into the first one's distortion).", "Counting from the valence-band top, the study from r²SCAN's energies, in the same gap, has (+1/0) at 3.11 eV. That study's energy at a charge of 0 isn't plain r²SCAN's, whose self-interaction tends to spread a carrier. The trapped electron's energy is taken from its orbital, as calculated in the same structure without that carrier.", "At a charge of +1, it has 6 O at 1.93 to 1.98 Å, where Zn had 6 O at 2.08 Å. At a charge of 0, with one unpaired electron and 79% of the atoms' spin on one Mo, it has 6 O at 1.91 to 1.97 Å, where Zn had 6 O at 2.08 Å.", "With self-interaction taken out, the study in r²SCAN traps an electron 0.53 eV from the conduction-band bottom, at a charge of 0. Methods can differ by half an eV or more on such a carrier, even on one structure.", "At a charge of −1 the extra electrons spread widely from each of the search's usual starting structures that settled in PBEsol, whose conduction band lies too low. So four distorted starting structures were relaxed again at a k-point where that band lies 0.05 eV higher. None gave a settled structure with those electrons localised in the gap. A DX centre isn't ruled out."], "on_the_method": {"known_error": "Twenty donors' levels were 0.13 eV from measured ones on average, but the eight deeper than 0.1 eV were 0.3 off and the worst 1.2."}}, "run_times": {"this_property": ["Our DFT code, r²SCAN single point (10 atoms, 4×4×4 k-mesh): 12 s on 4 vCPUs (AMD EPYC 7R43).", "Our DFT code, HSE06 single point with band energies (10 atoms, 4×4×4 k-mesh, bands at 4 k-points): 35 s on 16 vCPUs (AMD EPYC).", "Our DFT code, r²SCAN single point with band energies (10 atoms, 6×6×6 k-mesh, bands at 4 k-points): 8 s on 4 vCPUs (AMD EPYC).", "Our DFT code, r²SCAN DFPT Γ-point phonons, permittivity and Born charges with their ground state (10 atoms, 5×5×5 k-mesh, further k-points of its own for the field's response): 21 s on 16 vCPUs (AMD EPYC).", "pydefect, finite-size charge corrections, 17 runs: 2 to 3 s each on 4 vCPUs (AMD EPYC), summing to 43 s.", "Its runs, timed or not, include those on the perfect crystal, and the semilocal search for the defect's structures."]}}